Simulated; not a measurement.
{"formula": "MgTiPd", "space_group": "P4/nmm", "property": "orbital make-up of the electronic states", "method": {"name": "r²SCAN, with Löwdin's projections of the states", "program": "our DFT code", "known_error": "In our tests on 61 crystals, our DFT code and VASP agreed within 0.05 eV on a centre and 1 point on a share nine times in ten, but another choice of orbitals often changes a share by 10 to 60% of itself, and typically moves a centre by 0.1 eV, or by 0.3 for an early metal's d and 0.7 for a metal's p."}, "notes": ["Our DFT code projects the states on free atoms' orbitals, made orthogonal by Löwdin's method, and our own script averages over energy, so counts and shares are approximate.", "A shell's centre is the mean energy of the middle 80% of its filled states, over all its element's atoms, and its marks are the means around their 10% and 90% points. Its count includes its share of the bonds, so a formally empty shell has one too.", "Energies are from the Fermi level, and states are counted down to −12 eV, or −17 for Ti 3d. A shell may have gaps between its marks, so its centre is a mean and needn't be a level. Weight in a distant band can pull a mark far out, and the centre too.", "Densities of states are of both spins, and are converged to about 5%, except beside narrow peaks and in dips. Those at the Fermi level are averaged over about 0.1 eV, so beside a steep edge they take in its tail."], "caution": "Some of these results are doubtful; see the notes after them.", "structure": {"origin_choice": 2, "cell": {"a": 3.052, "c": 10.984}, "sites": [["Mg", "2c", 0.25, 0.25, 0.1125], ["Ti", "2c", 0.25, 0.25, 0.4188], ["Pd", "2c", 0.25, 0.25, 0.7288]], "relaxed_in": "r²SCAN", "starting_structure": "a calculated one from the Alexandria database"}, "values": {"filled_shells": {"Ti 3d": {"electrons_per_atom": 2.9, "centre_eV": -1.38, "lower_mark_eV": -4.0, "upper_mark_eV": -0.3}, "Pd 4d": {"electrons_per_atom": 9.4, "centre_eV": -3.67, "lower_mark_eV": -4.7, "upper_mark_eV": -2.3}}, "states_at_the_fermi_level_per_eV_per_atom": 0.55, "mean_states_per_eV_per_atom_in_ranges_from_the_fermi_level": {"−1.5 to 0 eV": 0.75, "−0.3 to 0 eV": 0.64, "0 to 0.3 eV": 0.41, "0 to 1.5 eV": 0.73}, "shares_at_the_fermi_level_percent": {"Ti 3d": 42, "Pd 4d": 15, "the rest": 43}, "states_at_the_fermi_level_per_eV_per_atom_of_its_element": {"Ti 3d": 0.7, "Pd 4d": 0.25}}, "ground_state": {"method": "r²SCAN", "program": "our DFT code", "energy_above_hull_meV_per_atom": 0, "magnetic_order": "none"}, "notes_on_the_results": {"notes": ["Within 1.5 eV of the Fermi level the density of states, per eV and atom and averaged over about 0.1 eV, is highest (1.73) at +1.25 eV. Within 1.5 eV of the Fermi level it is lowest (0.35) at the lower end of that range.", "The rest of the states lies in shells that aren't named, such as most elements' outer s, or in no orbital, as between the atoms. At the Fermi level it is so large that the named shells are a poor description. Most metals' empty p shells aren't projected on, so their neighbours' counts and shares take in part of that weight.", "The remaining notes are on the crystal's structure and ground state.", "The crystal's relaxation began in space group P2_1/m with 6 atoms in the primitive cell, and ended within 0.03 Å of the higher symmetry of space group P4/nmm."]}, "run_times": {"this_property": ["Our DFT code, r²SCAN single point with density of states (6 atoms, 576 k-points, 2,646-point k-mesh for the density of states): 32 s on 4 vCPUs (AMD EPYC)."]}}